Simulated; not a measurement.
{"formula": "Sr2La2CoFeO8", "space_group": "Pm", "property": "a calculation that gave no result", "of": {"calculation": "a fit to the energies of spin orders", "settings": {"transition": "Néel"}}, "method": {"name": "a fit to the energies of spin orders, for the crystal as relaxed in r²SCAN+U (U = 2.3 eV on Co and 2.5 eV on Fe)", "program": "The DFT code for the ground state"}, "notes": ["The remaining notes are on the crystal's structure and ground state.", "In our tests on oxides, the gap in r²SCAN with a U missed measured ones by 0.5 eV on average, and was about as often too wide as too narrow.", "r²SCAN+U can choose the wrong magnetic order, or give one to a crystal that really has none.", "With a U, an order of the d orbitals can distort a crystal far more than it really does."], "caution": "The crystal's structure or ground state is in some doubt; see the notes after the results.", "structure": {"cell": {"a": 5.401, "b": 5.386, "c": 6.97, "beta": 112.72}, "sites": [["Sr", "1a", 0, 0, 0], ["Sr", "1b", 0.209, 0.5, 0.4233], ["La", "1a", 0.6993, 0, 0.4293], ["La", "1b", 0.4928, 0.5, 0.9924], ["Co", "1a", 0.35, 0, 0.7044], ["Fe", "1b", 0.8587, 0.5, 0.72], ["O", "1a", 0.2093, 0, 0.3756], ["O", "1a", 0.5338, 0, 0.0697], ["O", "1b", 0.0218, 0.5, 0.0341], ["O", "1b", 0.6791, 0.5, 0.3655], ["O", "2c", 0.1052, 0.2474, 0.7089], ["O", "2c", 0.6023, 0.25, 0.7163]], "relaxed_in": "r²SCAN+U (U = 2.3 eV on Co and 2.5 eV on Fe)", "starting_structure": "a calculated one from the Materials Project"}, "ground_state": {"method": "r²SCAN+U", "program": "dft", "energy_above_hull_meV_per_atom": 20, "magnetic_order": "antiferromagnetic"}, "notes_on_the_results": {"notes": ["The calculation in r²SCAN+U (U = 2.3 eV on Co and 2.5 eV on Fe) gave no ordering temperature. The couplings were to be fitted to the energies of collinear orders. 14 runs were made, in cells of up to 56 atoms, of which 3 are left out, for moments that changed their sizes or directions. The k-meshes have 30 to 60 points. That leaves too few to fix the couplings, so there are no values. Spins that turn over or change size with their order don't follow a Heisenberg model.", "The remaining notes are on the crystal's structure and ground state.", "The crystal's relaxation began in space group Amm2 with 14 atoms in the primitive cell, and didn't keep that symmetry.", "Another structure of this formula, one from the Materials Project in space group Amm2, lies 19 meV per atom below the crystal."]}, "run_times": {"this_calculation": ["r²SCAN+U single point, 14 runs (spin-polarised): from 33 s (28 atoms, 60 k-points) to 3.0 min (56 atoms, 30 k-points) on 16 vCPUs (AMD EPYC), summing to 22 min."]}}